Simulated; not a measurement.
{"formula": "ZrIrSb", "space_group": "F-43m", "property": "orbital make-up of the electronic states", "method": {"name": "r²SCAN, with Löwdin's projections of the states", "program": "our DFT code", "known_error": "In our tests on 61 crystals, our DFT code and VASP agreed within 0.05 eV on a centre and 1 point on a share nine times in ten, but another choice of orbitals often changes a share by 10 to 60% of itself, and typically moves a centre by 0.1 eV, or by 0.3 for an early metal's d and 0.7 for a metal's p."}, "notes": ["Our DFT code projects the states on free atoms' orbitals, made orthogonal by Löwdin's method, and our own script averages over energy, so counts and shares are approximate.", "A shell's centre is the mean energy of the middle 80% of its filled states, over all its element's atoms, and its marks are the means around their 10% and 90% points. Its count includes its share of the bonds, so a formally empty shell has one too.", "Energies are from the valence-band top, and states are counted down to −12 eV, or −17 for Zr 4d, Sb 5s and Sb 5p. A shell may have gaps between its marks, so its centre is a mean and needn't be a level. Weight in a distant band can pull a mark far out, and the centre too.", "The shares of the highest filled and the lowest empty state are means over any states that are degenerate with them. Those within 0.3 eV can differ, since a flatter band nearby can outweigh that state.", "The rest of the states lies in shells that aren't named, such as most elements' outer s, or in no orbital, as between the atoms. Most metals' empty p shells aren't projected on, so their neighbours' counts and shares take in part of that weight.", "These states are calculated without spin–orbit coupling, which would split Ir 5d and Sb 5p.", "The remaining notes are on the crystal's structure and ground state.", "The gap in r²SCAN is typically 20 to 30% too narrow, by our tests.", "With spin–orbit coupling a gap in r²SCAN is usually too narrow, so it needn't be nearer the real one than the gap without."], "structure": {"cell": {"a": 6.33}, "sites": [["Zr", "4a", 0, 0, 0], ["Ir", "4c", 0.25, 0.25, 0.25], ["Sb", "4b", 0.5, 0.5, 0.5]], "relaxed_in": "r²SCAN", "starting_structure": "a calculated one, made by putting other elements into a structure from the Materials Project or the Crystallography Open Database and relaxing it with the learned potential PET-OMat"}, "values": {"filled_shells": {"Zr 4d": {"electrons_per_atom": 3.0, "centre_eV": -2.16, "lower_mark_eV": -5.7, "upper_mark_eV": -0.4}, "Ir 5d": {"electrons_per_atom": 8.1, "centre_eV": -2.73, "lower_mark_eV": -4.5, "upper_mark_eV": -1.1}, "Sb 5s": {"electrons_per_atom": 1.5, "centre_eV": -10.01, "lower_mark_eV": -10.7, "upper_mark_eV": -5.9}, "Sb 5p": {"electrons_per_atom": 3.5, "centre_eV": -3.48, "lower_mark_eV": -5.5, "upper_mark_eV": -0.7}}, "shares_within_0.3_eV_of_the_valence_band_top_percent": {"Zr 4d": 59, "Ir 5d": 18, "Sb 5p": 16, "the rest": 7}, "shares_within_0.3_eV_of_the_conduction_band_bottom_percent": {"Zr 4d": 58, "Ir 5d": 23, "Sb 5p": 14, "Sb 5s": 1, "the rest": 3}, "shares_of_the_highest_filled_state_percent": {"Zr 4d": 85, "Sb 5p": 7, "the rest": 8}, "shares_of_the_lowest_empty_state_percent": {"Zr 4d": 97, "the rest": 3}}, "ground_state": {"method": "r²SCAN", "program": "our DFT code", "energy_above_hull_meV_per_atom": 0, "magnetic_order": "none"}, "run_times": {"this_property": ["Our DFT code, r²SCAN single point with density of states (3 atoms, 7×7×7 k-mesh, 15×15×15 k-mesh for the density of states): 8 s on 4 vCPUs (AMD EPYC)."]}}